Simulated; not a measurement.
{"title": "Selective deposition: MoCl₅ [molybdenum pentachloride] on a layer of the inhibitor EtOH [ethanol] on bare Cu(111)", "layer": {"each_molecule_binds_by": "EtOH → C₂H₅O* + ½ H₂", "molecules_in_the_full_cell": 7, "molecules_per_nm2": 4.7, "note": "The layer is taken as given here, whether or not it would form and last at a process's temperature."}, "notation": "A star marks what is bound to the surface, and an inhibitor's group is written as its formula in square brackets.", "series": [{"series": "Selective deposition: MoCl₅ [molybdenum pentachloride] on a layer of EtOH [ethanol] on each surface", "what_changes": "the surface"}, {"series": "Selective deposition: each precursor on a layer of EtOH [ethanol] on bare Cu(111)", "what_changes": "the precursor"}, {"series": "Selective deposition: MoCl₅ [molybdenum pentachloride] on a layer of each inhibitor on bare Cu(111)", "what_changes": "the inhibitor"}], "method": {"slab": "The slab was cut from the bulk crystal, with 4 atomic layers. The lowest 2 are held at the bulk's places. Its pattern was then repeated in a wider cell. Learned potentials proposed the layer's packing. For this record DFT relaxed all but the 54 held atoms of the slab's 164 (Cu₁₀₈C₁₄H₃₅O₇), in a periodic cell of 13.08 by 13.08 Å at 120° (1.48 nm²) that is 25 Å high. Those atoms and that height are the full layer's.", "dft": "Plane-wave PAW DFT, with a cutoff of 540 eV (around which the plane waves fade out), a 2×2 mesh of k-points shifted from Γ by 0.5 and 0.5 of a step, Gaussian smearing of 0.2 eV and a dipole correction. Each gas is one molecule in a box, at the same cutoff. Structures were converged on r²SCAN+rVV10's own forces, to 0.05 eV/Å, or at worst 0.1, unless a doubt says otherwise, by our optimiser, in which a learned potential only chooses the next point. Each energy is then a single point with a search for lower electronic states, magnetic ones included. The values in optB88-vdW and rev-vdW-DF2 are such single points on r²SCAN+rVV10's structures, and not those methods' own minima or saddles.", "search": "The structures were proposed by the potential PET-MAD (PET-MAD-S 1.6, learned from r²SCAN without spin), with D3(BJ) added. For binding, the whole precursor was dropped on the layer from up to 32 starts, and the lowest were briefly annealed with the layer. A reaction's own start counts as bound too, unless the potential's way in to it has a hump that would hinder it. A lower start behind such a hump is noted, or listed as a reaction if it binds by over 1.8 eV. Each search's energies count from the lowest, in DFT, of a few forms of the layer alone, among them any lower one that it had itself made. These reactions were searched, unless a note says otherwise: the sort that is fastest on the clean face and up to two others, at the roomiest places that the layer leaves, and the likeliest of a few sorts of attack on the inhibitor. For each, the precursor was lowered into the layer from up to 32 starts, held with its bonds half made, and annealed. The lowest structures were climbed to saddles, or scanned along those bonds. Where the top was low, the precursor was also drawn back out by stages, to look for a higher point on its way in. DFT then converged the best path's top and its products, but didn't follow the path between them. A saddle has a negative curvature in DFT along the reacting bonds, and may have soft unstable motions besides. Where none was reached, the top is a structure that springs held, without the springs' energy, which can lie above or below the true saddle. Where the way in has a top too, the values are for the one whose free energy at 500 K is estimated to be higher, and each rate takes whichever is higher by its own method and temperature. A second learned potential also annealed some of the best structures, and its structure is used where DFT found that clearly lower. A lower pose or path, or another reaction altogether, may exist.", "warnings": "The optimiser's points go through the program's interface for dynamics, which can warn of a trajectory's energy whenever the search jumps to an unrelated structure. A real change of electronic state at a given structure shows against its single point, and is then listed as a doubt.", "states": "All of these are r²SCAN+rVV10's, unless a key names another method. An atom's number is its place in the cell, and a bonded neighbour is any atom within about 1.3 times the sum of the covalent radii, which at a saddle can be a mere contact. Energies count from the surface before the step, with any arriving gas far away. Atoms' moments are Hirshfeld's. The dipole is the whole cell's, and is positive where its positive end is on top. The room above a site is the mean distance to the inhibitors' nearest heavy atom from points 1.5, 3 and 4.5 Å above it, each counted up to 6 Å. Positions are those of the precursor and the atoms that hold it, with the vacuum along +z.", "rates": "Rates are by transition-state theory, from each named method's energies on r²SCAN+rVV10's structures, with a value for each temperature. The spread is the range of the methods' logarithms. rev-vdW-DF2 and optB88-vdW are close kin, so their agreement shows little. Gases are ideal, with their translation, rigid rotation, symmetry number and spin. Vibrations from the clean face are r²SCAN+rVV10's harmonic ones for the same sort of state without the inhibitor, so they leave out any entropy that crowding takes. Estimated vibrations come from a rule of ours, which turns a gas's rigid motions into soft vibrations and is fitted to calculated ones, so their prefactors are only typical ones. On 919 calculated states, most of them outside that fit, it misses the free energy's thermal part by 12% on average (about 13-fold in a rate at 280 °C), and by far more with bulky ligands, so it's shifted to match a like calculated state where there is one. Every site is taken to cover 0.2 nm², to match the calculated one, to ignore its neighbours and to trap each molecule that strikes it while it's empty. Desorption follows from that by detailed balance. “At once” marks a constant over kT/h, about 10¹³ s⁻¹, where this theory fails and no spread is given. A reaction's rate is how fast an unreacted site is converted for good, if that were its only reaction. A product can fall back until its by-product leaves, or until a further step uses it up, which is assumed to take a second. Only the time that a site spends unreacted is counted, so a rate can exceed that step's. The rate includes the wait for a molecule, so it can't exceed the collisions, and methods that all reach that limit may still differ on the barrier. Tunnelling, other conformers and a weakly bound molecule's free gliding are left out, so the spread isn't the whole error. These are single steps on an ideal face, and not rates of growth."}, "known_errors": ["This method's transition states missed our check against measurements: r²SCAN+rVV10 put 18 of 19, mostly of small molecules on silicon and metals, lower against the gas than experiments do, and was off by 0.38 eV on average (76% of their mean size, or 3.7 decades in a rate at 250 °C), and rev-vdW-DF2 by 0.30 eV (59%). A second check judged r²SCAN+rVV10's mean errors by pass marks that we fixed beforehand. Its measurements are mostly of small molecules, and its desorptions mostly of weakly bound ones, near 200 K. The 55 free-energy barriers to desorption from metals were 22% off, mostly too high, which passes, but is no better than guessing one value for all (rev-vdW-DF2 was 30% off, mostly too low, and misses). Without Au and Ag r²SCAN+rVV10's error is 32%, which would miss. The 31 on bare oxides and graphite were 18% off, which passes (rev-vdW-DF2 was 29% off, and misses). The 20 prefactors of desorption were 1.5 decades off, mostly too high, which only just passes, but is no better than guessing one value for all. The 16 free-energy barriers to a first reaction on metals were 26% off, mostly too low, which misses (rev-vdW-DF2 was 26% off, mostly too low, and misses). The 14 free-energy barriers to a layer's decomposition on metals were 51% off, mostly too high, which misses, and is no better than guessing one value for all (rev-vdW-DF2 was 50% off, and misses). The worst was four times too high, in a perfect layer that left its fragments no free site, and 3 more layers gave no value. The 10 chances that a precursor reacts at a collision were 4.2 decades off, too high in 8, which misses, and is no better than guessing one value for all (rev-vdW-DF2 was 4.0 decades off, too high in 8, and misses). About half of those references are our estimates from the dose that saturates a face, whereas the calculation is for its best site. The 12 chances that H₂ or CH₄ reacts at a collision with a metal were 1.6 decades off, too high in 12, which passes (rev-vdW-DF2 was 1.0 decades off, too high in 10, and passes). The 43 full layers' densities were 27% off, which misses. On metals the outcome was right for 42 of 43 molecules that react on heating, and 18 of 27 that leave whole, which misses. Another 5 of its slowest cases hadn't ended. No rate was checked for a precursor of Mo, Ru or Hf, on a native oxide, or for any precursor on a layer.", "The layer is one packing in a small periodic cell, on an ideal slab, and a missing molecule repeats in every cell. A real layer has a range of gaps, and boundaries and dirt, and can spread aside to make room. A co-reactant can also change it, as by hydrolysing a silane's remaining ligands. So these numbers don't say whether a real film grows. No barrier in a layer has been checked against a measurement.", "Forty cases on layers were searched again, from another seed and with twice the effort. In r²SCAN+rVV10, 76 bound states moved by 0.06 eV on average (5% of the binding), and three were lower by 0.2 to 0.9 eV. 126 reactions' tops moved by 0.15 eV (13% of their mean distance from the gas's level): 12 were lower by 0.2 to 1.3 eV, and 14 higher by 0.2 to 1.0. So the fastest rate at 250 °C moved over a hundredfold on 17 of 75 faces. Both searches share their potentials and their rules for sites, and can miss the same path.", "Outside the rates, energies are electronic ones, extrapolated to no smearing, with no zero-point, thermal or entropy terms and no spin–orbit coupling. They hold for this slab and coverage, and the slab's size wasn't varied for this case.", "These are calculated steps on ideal slabs, and no forecast of whether or where a film grows, even where the methods agree. A rule that we built on such steps called 22 of 50 published cases of selective deposition rightly (44%), where always saying “no selectivity” gets 25."], "on_the_full_layer": {"the_layer_alone": {"room_above_the_roomiest_site_Å": 2.2, "work_function_eV": 3.2, "dipole_e_Å": 1.43}, "binding": {"doubts": ["Some of these results are doubtful; see the notes after them."], "value": {"quantity": "adsorption energy of the whole precursor, which is negative where it binds", "eV": {"r²SCAN+rVV10": -3.3, "optB88-vdW": -2.29, "rev-vdW-DF2": -2.1}, "agreement": "The slab's 3 methods with dispersion agree on the sign, and span 1.20 eV, or 36% of r²SCAN+rVV10's value."}, "held_by": "bonding of its Mo to the face's Cu and bonding of its Cl to the face's Cu", "shortest_distances_Å": {"its Cl to the face's Cu": 2.36, "its Mo to the face's Cu": 2.63}, "height_of_its_Mo_above_the_undisturbed_layer's_highest_heavy_atom_Å": -1.0, "bader_charge_of_the_bound_molecule_e": -1.38, "notes_on_the_results": {"doubts": ["The search moved inhibitors by up to 2.7 Å across the face, and the energies include that. No barrier to those moves was calculated, so the layer may block more than this shows."]}}, "reactions": [{"sort": "scission of its Mo–Cl bond", "equation": "MoCl₅ → MoCl₄* + Cl*", "outcome": "DFT converged a saddle.", "doubts": ["Some of these results are doubtful; see the notes after them."], "values": [{"quantity": "energy of the saddle, from the layer and the gas apart", "eV": {"r²SCAN+rVV10": -2.84, "optB88-vdW": -1.86, "rev-vdW-DF2": -1.7}, "agreement": "The slab's 3 methods with dispersion agree on the sign, and span 1.14 eV, or 40% of r²SCAN+rVV10's value."}, {"quantity": "barrier, from the bound precursor to the saddle", "eV": {"r²SCAN+rVV10": 0.46, "optB88-vdW": 0.43, "rev-vdW-DF2": 0.4}, "agreement": "The slab's 3 methods with dispersion span 0.06 eV, or 13% of r²SCAN+rVV10's value."}, {"quantity": "that top less the same reaction's on the clean face, each from its own reactants apart, in its own cell and at its own best site, which needn't be the same one", "eV": {"r²SCAN+rVV10": 0.73, "optB88-vdW": 0.58, "rev-vdW-DF2": 0.69}, "agreement": "The slab's 3 methods with dispersion agree on the sign, and span 0.15 eV, or 21% of r²SCAN+rVV10's value."}, {"quantity": "reaction energy with all the products on the surface, from the layer and the gas apart", "eV": {"r²SCAN+rVV10": -2.84, "optB88-vdW": -1.84, "rev-vdW-DF2": -1.7}, "agreement": "The slab's 3 methods with dispersion agree on the sign, and span 1.14 eV, or 40% of r²SCAN+rVV10's value."}], "states": [{"state": "the reaction's top", "energy_eV": -2.84, "lengths_Å": {"Mo165–Cl170": 3.4, "Cl170–Cu101": 2.4}, "height_of_its_Mo_above_the_undisturbed_layer's_highest_heavy_atom_Å": -1.0, "bonded_neighbours_Å": {"Cu101": "Cl170 2.40, 9 Cu at 2.47 to 2.55", "Mo165": "Cl166 2.33, Cl169 2.34, Cl168 2.42, Cl167 2.43, Cu85 2.53, Cu88 2.95, Cu107 3.06", "Cl170": "Cu104 2.35, Cu101 2.40, Cu105 2.46"}, "bader_charges_e": {"Cu101": 0.14, "Mo165": 1.47, "Cl170": -0.58}, "moments_muB": {"cell": 2.67, "Cu101": 0.0, "Mo165": 2.18, "Cl170": 0.0}, "work_function_eV": 4.31, "dipole_e_Å": 0.51}, {"state": "the products on the surface", "energy_eV": -2.84, "lengths_Å": {"Mo165–Cl170": 3.87, "Cl170–Cu101": 2.29}, "height_of_its_Mo_above_the_undisturbed_layer's_highest_heavy_atom_Å": -1.0, "bonded_neighbours_Å": {"Cu101": "Cl170 2.29, 9 Cu at 2.44 to 2.57", "Mo165": "Cl166 2.32, Cl169 2.37, Cl167 2.42, Cl168 2.45, Cu85 2.52, Cu88 2.84, Cu107 3.09", "Cl170": "Cu101 2.29, Cu104 2.38, Cu105 2.47"}, "bader_charges_e": {"Cu101": 0.15, "Mo165": 1.4, "Cl170": -0.56}, "moments_muB": {"cell": 2.66, "Cu101": 0.0, "Mo165": 2.18, "Cl170": 0.0}, "work_function_eV": 4.19, "dipole_e_Å": 0.61}], "notes_on_the_results": {"doubts": ["Its saddle wasn't followed down to the reactants and the products.", "The search moved inhibitors by up to 2.7 Å across the face, and the energies include that. No barrier to those moves was calculated, so the layer may block more than this shows."]}}, {"sort": "an attack at the O that anchors the inhibitor, with a ligand going to the face's Cu", "equation": "[C₂H₅O]* + MoCl₅ → Cl* + [C₂H₅O]MoCl₄", "outcome": "Its products lie above any top that was found, so it rises to them.", "doubts": ["Some of these results are doubtful; see the notes after them."], "values": [{"quantity": "reaction energy with all the products on the surface, from the layer and the gas apart", "eV": {"r²SCAN+rVV10": -3.2, "optB88-vdW": -2.79, "rev-vdW-DF2": -2.54}, "agreement": "The slab's 3 methods with dispersion agree on the sign, and span 0.66 eV, or 21% of r²SCAN+rVV10's value."}, {"quantity": "reaction energy with its last product in the gas, from the layer and the gas apart", "eV": {"r²SCAN+rVV10": -1.47, "optB88-vdW": -1.4, "rev-vdW-DF2": -1.47}, "agreement": "The slab's 3 methods with dispersion agree on the sign, and span 0.07 eV, or 5% of r²SCAN+rVV10's value."}], "states": [{"state": "the products on the surface", "energy_eV": -3.2, "lengths_Å": {"Mo165–O127": 1.85, "Mo165–Cl166": 3.79, "Cl166–Cu97": 4.08}, "height_of_its_Mo_above_the_undisturbed_layer's_highest_heavy_atom_Å": 1.3, "bonded_neighbours_Å": {"Cu97": "9 Cu at 2.43 to 2.49", "O127": "C126 1.43, Mo165 1.85", "Mo165": "O127 1.85, Cl169 2.29, Cl170 2.29, Cl167 2.33, Cl168 2.59", "Cl166": "Cu101 2.31, Cu100 2.34, Cu104 2.49"}, "bader_charges_e": {"Cu97": -0.03, "O127": -1.03, "Mo165": 1.97, "Cl166": -0.55}, "moments_muB": {"cell": 1.98, "Cu97": 0.0, "O127": 0.04, "Mo165": 1.59, "Cl166": 0.0}, "work_function_eV": 4.81, "dipole_e_Å": 0.12}, {"state": "the surface without what leaves", "energy_eV": -1.47, "lengths_Å": {"Cl166–Cu97": 4.32}, "bonded_neighbours_Å": {"Cu97": "9 Cu at 2.43 to 2.53", "Cl166": "Cu95 2.39, Cu96 2.41, Cu100 2.47"}, "bader_charges_e": {"Cu97": -0.02, "Cl166": -0.6}, "work_function_eV": 3.43, "dipole_e_Å": 1.25}], "positions_Å": {"the products on the surface": "Cu95 2.93 -2.53 12.19; Cu97 7.23 0.00 12.09; Cu100 5.05 -3.81 12.14; Cu101 7.24 -2.49 12.12; Cu104 7.22 -5.03 12.21; C126 4.79 -5.51 16.58; O127 4.13 -4.34 16.07; Mo165 3.98 -2.64 16.79; Cl166 6.43 -3.51 14.02; Cl167 4.72 -3.26 18.91; Cl168 3.14 -1.91 14.45; Cl169 1.91 -2.08 17.58; Cl170 5.72 -1.17 16.58"}, "notes_on_the_results": {"doubts": ["The surface without what leaves was built afresh from the undisturbed layer, which gave a lower form than the search's own. No path to that form was searched."]}}], "rates": {"celsius": [250, 400, 550], "gas_pressure_Pa": 10, "log10_collisions_with_a_site_per_second": [4.1, 4.1, 4.0], "the_whole_molecule": {"vibrations": "estimated", "entropy_of_adsorption_J_per_mol_K_at_400_C_and_1_bar": -188, "desorption": {"log10_prefactor_per_second_at_400_C": 17.7, "arrhenius_activation_energy_eV_at_400_C": {"r²SCAN+rVV10": 3.22, "rev-vdW-DF2": 2.02, "optB88-vdW": 2.21}, "log10_rate_constant_per_second": {"r²SCAN+rVV10": [-13.3, -6.4, -2.0], "rev-vdW-DF2": [-1.8, 2.6, 5.3], "optB88-vdW": [-3.6, 1.1, 4.1], "spread": [11.5, 9.0, 7.3]}}, "log10_share_of_sites_taken_if_it_did_not_react": {"r²SCAN+rVV10": [0.0, 0.0, 0.0], "rev-vdW-DF2": [0.0, 0.0, -1.3], "optB88-vdW": [0.0, 0.0, -0.4], "spread": [0.0, 0.0, 1.3]}}, "reactions": [{"equation": "MoCl₅ → MoCl₄* + Cl*", "note": "By r²SCAN+rVV10 at 250 °C its product mostly falls back, so its rate rests on the assumed further step, and would be higher if that is quicker.", "vibrations": "from the clean face and estimated", "over_its_transition_state_from_the_bound_molecule": {"log10_prefactor_per_second_at_400_C": 13.2, "log10_rate_constant_per_second": {"r²SCAN+rVV10": [8.2, 9.3, 10.1], "rev-vdW-DF2": [8.8, 9.8, 10.4], "optB88-vdW": [8.5, 9.6, 10.2], "spread": [0.6, 0.5, 0.3]}}, "log10_rate_per_site_per_second_if_it_were_the_only_reaction": {"r²SCAN+rVV10": [-4.5, -3.4, -2.7], "rev-vdW-DF2": [-4.0, -3.1, -3.7], "optB88-vdW": [-4.5, -3.4, -3.1], "spread": [0.5, 0.3, 1.0]}}, {"equation": "[C₂H₅O]* + MoCl₅ → Cl* + [C₂H₅O]MoCl₄, where the inhibitor's group is in square brackets", "note": "Its energy rises all the way to its products, with no transition state.", "vibrations": "estimated", "log10_chance_that_a_colliding_molecule_reacts_before_it_leaves": {"r²SCAN+rVV10": [0.0, 0.0, 0.0], "rev-vdW-DF2": [0.0, 0.0, 0.0], "optB88-vdW": [0.0, 0.0, 0.0], "spread": [0.0, 0.0, 0.0]}, "log10_rate_per_site_per_second_if_it_were_the_only_reaction": {"r²SCAN+rVV10": [2.4, 4.1, 4.0], "rev-vdW-DF2": [4.1, 4.1, 4.0], "optB88-vdW": [4.1, 4.1, 4.0], "spread": [1.7, 0.0, 0.0]}}]}}, "on_the_layer_with_one_molecule_missing": {"the_layer_alone": {"room_above_the_roomiest_site_Å": 3.0, "work_function_eV": 3.3, "dipole_e_Å": 1.35}, "binding": {"doubts": ["Some of these results are doubtful; see the notes after them."], "value": {"quantity": "adsorption energy of the whole precursor, which is negative where it binds", "eV": {"r²SCAN+rVV10": -3.89, "optB88-vdW": -2.83, "rev-vdW-DF2": -2.66}, "agreement": "The slab's 3 methods with dispersion agree on the sign, and span 1.23 eV, or 32% of r²SCAN+rVV10's value."}, "held_by": "bonding of its Mo to the face's Cu and bonding of its Cl to the face's Cu", "shortest_distances_Å": {"its Cl to the face's Cu": 2.35, "its Mo to the face's Cu": 2.61}, "height_of_its_Mo_above_the_undisturbed_layer's_highest_heavy_atom_Å": -0.9, "bader_charge_of_the_bound_molecule_e": -1.38, "notes_on_the_results": {"doubts": ["The search moved inhibitors by up to 2.4 Å across the face, and the energies include that. No barrier to those moves was calculated, so the layer may block more than this shows."]}}, "reactions": [{"sort": "scission of its Mo–Cl bond", "equation": "MoCl₅ → MoCl₄* + Cl*", "outcome": "Its products didn't keep their bonds as DFT relaxed them."}], "not_searched": ["No further reaction was searched, since in the learned potential the precursor reacts freely with the face itself."], "note_on_the_rates": "The bound precursor hardly leaves at these temperatures, so its metal is taken up however slowly it then reacts.", "rates": {"celsius": [250, 400, 550], "gas_pressure_Pa": 10, "log10_collisions_with_a_site_per_second": [4.1, 4.1, 4.0], "the_whole_molecule": {"vibrations": "estimated", "entropy_of_adsorption_J_per_mol_K_at_400_C_and_1_bar": -188, "desorption": {"log10_prefactor_per_second_at_400_C": 17.7, "arrhenius_activation_energy_eV_at_400_C": {"r²SCAN+rVV10": 3.81, "rev-vdW-DF2": 2.58, "optB88-vdW": 2.75}, "log10_rate_constant_per_second": {"r²SCAN+rVV10": [-19.1, -10.9, -5.7], "rev-vdW-DF2": [-7.2, -1.7, 1.9], "optB88-vdW": [-8.8, -2.9, 0.9], "spread": [11.9, 9.2, 7.6]}}, "log10_share_of_sites_taken_if_it_did_not_react": {"r²SCAN+rVV10": [0.0, 0.0, 0.0], "rev-vdW-DF2": [0.0, 0.0, 0.0], "optB88-vdW": [0.0, 0.0, 0.0], "spread": [0.0, 0.0, 0.0]}}}, "notes_on_the_results": {"doubts": ["No reaction with lasting products was found, which doesn't show that there is none."]}}, "run_times": ["annealing of the layer with the learned potential PET-MAD and D3(BJ), 2 runs (156 to 164 atoms): 412 to 886 s each on 16 vCPUs (AMD EPYC).", "search for the precursor's poses on the layer with the learned potential PET-MAD and D3(BJ), 2 runs (162 to 170 atoms): 664 to 808 s each on 16 vCPUs (AMD EPYC).", "search for the precursor's reaction in the layer with the learned potential PET-MAD and D3(BJ), 3 runs (162 to 170 atoms): 2,965 to 3,569 s each on 16 vCPUs (AMD EPYC, Intel Xeon).", "r²SCAN+rVV10 relaxation of a molecule in the DFT code, with the learned potential PET-MAD choosing the steps (6 atoms): 104 s on 8 vCPUs (AMD EPYC).", "r²SCAN+rVV10 single point of a molecule in the DFT code, with a search for lower electronic states (6 atoms): 59 s on 8 vCPUs (AMD EPYC).", "r²SCAN+rVV10 relaxation, with the learned potential PET-MAD choosing the steps, 9 runs (162 to 170 atoms): 471 to 3,542 s each on 32 vCPUs (AMD EPYC, Intel Xeon).", "anneals by molecular dynamics, and relaxations with a learned potential, and not DFT, 7 runs (162 to 170 atoms): 79 to 229 s each on one shared H100.", "r²SCAN+rVV10 relaxation, with the learned potential PET-MAD choosing the steps, 8 runs (156 to 164 atoms): 126 to 1,281 s each on 16 vCPUs (AMD EPYC, Intel Xeon).", "r²SCAN+rVV10 single point, with a search for lower electronic states, 4 runs (156 to 164 atoms): 866 to 4,955 s each on 16 vCPUs (AMD EPYC, Intel Xeon).", "r²SCAN+rVV10 single point, with a search for lower electronic states, 8 runs (162 to 170 atoms): 397 to 897 s each on 32 vCPUs (AMD EPYC, Intel Xeon).", "r²SCAN+rVV10 search for a saddle in the DFT code, with the learned potential PET-MAD choosing the steps, 5 runs (162 to 170 atoms): 1,030 to 10,371 s each on 32 vCPUs (AMD EPYC, Intel Xeon).", "r²SCAN+rVV10 relaxation of a molecule in the DFT code, with the learned potential PET-MAD choosing the steps (13 atoms): 276 s on 16 vCPUs (Intel Xeon).", "r²SCAN+rVV10 single point of a molecule in the DFT code, with a search for lower electronic states (13 atoms): 38 s on 16 vCPUs (AMD EPYC).", "rev-vdW-DF2 single point, with a search for lower electronic states, 4 runs (156 to 164 atoms): 480 to 941 s each on 16 vCPUs (AMD EPYC, Intel Xeon).", "optB88-vdW single point, with a search for lower electronic states, 4 runs (156 to 164 atoms): 493 to 675 s each on 16 vCPUs (AMD EPYC, Intel Xeon).", "rev-vdW-DF2 single point of a molecule in the DFT code, with a search for lower electronic states (6 atoms): 35 s on 8 vCPUs (AMD EPYC).", "optB88-vdW single point of a molecule in the DFT code, with a search for lower electronic states (6 atoms): 36 s on 8 vCPUs (AMD EPYC).", "rev-vdW-DF2 single point, with a search for lower electronic states, 8 runs (162 to 170 atoms): 307 to 810 s each on 32 vCPUs (AMD EPYC, Intel Xeon).", "optB88-vdW single point, with a search for lower electronic states, 8 runs (162 to 170 atoms): 308 to 517 s each on 32 vCPUs (AMD EPYC, Intel Xeon).", "rev-vdW-DF2 single point of a molecule in the DFT code, with a search for lower electronic states (13 atoms): 85 s on 16 vCPUs (Intel Xeon).", "optB88-vdW single point of a molecule in the DFT code, with a search for lower electronic states (13 atoms): 86 s on 16 vCPUs (Intel Xeon)."]}